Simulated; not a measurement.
{"formula": "Sc3TiO6", "space_group": "P-1", "property": "lattice thermal conductivity", "of": {"temperature_K": 300}, "method": {"name": "harmonic phonons by finite displacements in r²SCAN+U", "program": "Our DFT code for the forces and phonopy 4.13 for the interpolation, with our own scripts for the force constants and sums", "known_error": "In our tests of r²SCAN, 11 of 136 crystals with a measured structure had an imaginary mode, and in 7 crystals whose lowest mode was at 20i to 73i cm⁻¹, VASP's lay within 9 cm⁻¹ of it."}, "notes": ["Wavevectors q are in the reciprocal axes of the conventional cell.", "The remaining notes are on the crystal's structure and ground state.", "The crystal's structure is within 0.1 Å of space group R-3.", "r²SCAN+U can choose the wrong magnetic order, or give one to a crystal that really has none.", "A U can give moments to a compound with one d electron that really has none, as it does the metal SrVO₃, and VO₂, whose ions really pair.", "With a U, an order of the d orbitals can distort a crystal far more than it really does."], "caution": "Some of these results are doubtful; see the notes after them.", "values": {"conductivity_W_per_m_K": null}, "structure": {"cell": {"a": 6.137, "b": 6.177, "c": 6.183, "alpha": 92.14, "beta": 92.21, "gamma": 91.6}, "sites": [["Sc", "2i", 0.0604, 0.5714, 0.7546], ["Sc", "2i", 0.2471, 0.9408, 0.4324], ["Sc", "2i", 0.4313, 0.2492, 0.9384], ["Ti", "1a", 0, 0, 0], ["Ti", "1h", 0.5, 0.5, 0.5], ["O", "2i", 0.0347, 0.9004, 0.684], ["O", "2i", 0.0985, 0.3133, 0.9634], ["O", "2i", 0.1914, 0.5869, 0.4256], ["O", "2i", 0.3105, 0.9667, 0.0961], ["O", "2i", 0.4081, 0.5748, 0.8143], ["O", "2i", 0.4253, 0.1859, 0.5923]], "relaxed_in": "r²SCAN+U (U = 1.4 eV on Ti)", "starting_structure": "a calculated one from the Alexandria database"}, "ground_state": {"method": "r²SCAN+U", "program": "our DFT code", "energy_above_hull_meV_per_atom": 4, "magnetic_order": "ferromagnetic", "kind_of_order_is_decided_in_this_method": false}, "notes_on_the_results": {"notes": ["No conductivity was calculated, since the Boltzmann equation needs every phonon to be real.", "There are imaginary modes at 1 of the 8 wavevectors that were calculated. The lowest calculated mode is 74i cm⁻¹ at q = (1/2, 1/2, 0). It has 52% of its kinetic energy on Sc and 48% on O. O moves furthest. So the crystal would distort at 0 K, unless zero-point motion prevents it. Heat can make such a structure stable, which harmonic phonons can't show.", "Its d or f orbitals are ordered, and how its modes split depends on which of their states the search found.", "The remaining notes are on the crystal's structure and ground state.", "The crystal's relaxation began in space group R-3 with 20 atoms in the primitive cell, and didn't keep that symmetry.", "The magnetic order is undecided, since the lowest states are too close to rank with confidence.", "The gap depends on the order: in r²SCAN+U and on the same k-points, another state, with opposed spins and no net moment, has a gap that is 0.16 eV wider."]}, "run_times": {"this_property": ["Our DFT code, r²SCAN+U single point, 286 runs (spin-polarised): from 37 s (20 atoms, 128 k-points) to 4.3 min (40 atoms, 64 k-points) on 16 vCPUs (AMD EPYC), summing to 11 h.", "Our DFT code, PBEsol+U single point, 4 runs (20 atoms, spin-polarised): from 12 s (3×3×3 k-mesh, light settings) to 46 s (48 k-points) on 4 vCPUs (AMD EPYC), summing to 1.8 min.", "Our DFT code, PBEsol+U search for the lowest filling of the orbitals, 2 runs (20 atoms, spin-polarised, light settings): 22 s (16 k-points) and 1.9 min (12 k-points) on 4 vCPUs (AMD EPYC).", "Our DFT code, PBEsol+U relaxation, 2 runs (20 atoms, spin-polarised): 26 s (168 k-points, 2 steps) and 51 s (48 k-points, 11 steps) on 16 vCPUs (AMD EPYC).", "Our DFT code, PBEsol+U single point with band energies, 3 runs (20 atoms, 168 k-points, spin-polarised): from 18 s (bands at 44 k-points) to 42 s (bands at 174 k-points) on 16 vCPUs (AMD EPYC), summing to 80 s.", "Our DFT code, PBEsol+U DFPT permittivity and Born charges with their ground state (20 atoms, 72 k-points, 192-point k-mesh for the field's response in a reduced basis, spin-polarised): 5.5 min on 16 vCPUs (AMD EPYC).", "phonopy, phonon spectrum and thermal properties from given force constants (20 atoms): 9 s on 4 vCPUs (AMD EPYC).", "phonopy, phonon density of states from given force constants (20 atoms): 4 s on 4 vCPUs (AMD EPYC).", "Together these used 179 vCPU-hours."]}}